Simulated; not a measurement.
{"formula": "Na3SrEu2BiSb2", "space_group": "Amm2", "property": "effective masses", "method": {"name": "r²SCAN+rVV10 without spin–orbit coupling or phonons, as the bare bands' conductivity masses, averaged over each edge's carriers at 300 K", "program": "The DFT code and BoltzTraP2 26.3.1", "known_error": "We have no test on magnets, whose masses depend strongly on the functional."}, "notes": ["A carrier's mass is the harmonic mean over directions.", "The distance to the next band is the least at one k-point, among the states within 0.1 eV of the edge.", "The moments are held in their order, which a real crystal may have lost at 300 K. Another order, even of nearly the same energy, can halve or double a heavy mass.", "Values are capped at 50 mₑ. A heavier mass is only rough, and the interpolation's noise can make it far too light.", "r²SCAN+rVV10 puts europium's filled 4f states too high, so the holes here may be theirs where a real crystal's aren't.", "The remaining notes are on the crystal's structure and ground state.", "r²SCAN can make the volume of a compound of divalent Eu 5% too small.", "r²SCAN puts europium's filled 4f states too high, so the real gap may be much wider than r²SCAN's.", "The ground state's two gaps alone don't show whether spin–orbit coupling has inverted the bands.", "With spin–orbit coupling a gap in r²SCAN+rVV10 is usually too narrow, unless the bands are inverted, so it needn't be nearer the real one than the gap without.", "r²SCAN+rVV10 can choose the wrong magnetic order, or give one to a crystal that really has none."], "caution": "Some of these results are doubtful; see the notes after them.", "values": {"electron_mass_mₑ": 0.25, "electron_masses_by_direction_mₑ": {"along a": 0.093, "along c": 0.96, "along b": 2.6}, "electron_density_of_states_mass_mₑ": 0.49, "effective_density_of_conduction_states_at_300_K_per_cm3": 8.5e+18, "distance_to_the_next_conduction_band_of_its_spin_eV": 0.42, "hole_mass_mₑ": 2.4, "hole_masses_by_direction_mₑ": {"along a": 0.88, "along c": 7.6, "along b": "over 50"}, "hole_density_of_states_mass_mₑ": 3.0, "effective_density_of_valence_states_at_300_K_per_cm3": 1.3e+20, "distance_to_the_next_valence_band_of_its_spin_eV": 0.02}, "structure": {"cell": {"a": 4.834, "b": 14.19, "c": 8.126}, "sites": [["Na", "2a", 0, 0, 0], ["Na", "4d", 0, 0.122, 0.3667], ["Sr", "2b", 0.5, 0, 0.6695], ["Eu", "4e", 0.5, 0.2109, 0.0356], ["Bi", "2b", 0.5, 0, 0.2408], ["Sb", "4d", 0, 0.1686, 0.7465]], "relaxed_in": "r²SCAN+rVV10", "starting_structure": "a calculated one from the Open Quantum Materials Database"}, "ground_state": {"method": "r²SCAN+rVV10", "program": "dft", "energy_above_hull_meV_per_atom": 3, "magnetic_order": "antiferromagnetic", "kind_of_order_is_decided_in_this_method": false}, "notes_on_the_results": {"notes": ["Spin–orbit coupling, which is left out, takes much of r²SCAN+rVV10's gap, so the real masses may be far from these, and even several times lighter.", "Holes: 0.88 mₑ along a, 7.60 along c and 570 along b, with a harmonic mean of 2.37. Their density-of-states mass, with all bands and valleys, is 2.99 mₑ. At the edge's own wavevector, the next band of its spin lies 0.07 eV lower. Among the states within 0.1 eV of the edge, that vertical distance falls to about 0.02 eV.", "The gap of these bands, 0.19 eV, is well under HSE06's, 1.16, so a light band's mass is probably too light.", "The magnetic cell is twice as large as the crystal's primitive cell. That folds the bands, so the next band can be the same one, brought from another wavevector.", "The remaining notes are on the crystal's structure and ground state.", "The magnetic order is undecided, since the lowest states are too close to rank with confidence."]}, "run_times": {"this_property": ["r²SCAN+rVV10 single point with band energies, 6 runs (18 atoms, 162 k-points, spin-polarised): from 48 s (bands at 30 k-points) to 4.4 min (bands at 320 k-points) on 16 vCPUs (AMD EPYC), summing to 11 min.", "BoltzTraP2, band interpolation and Boltzmann transport (18 atoms, 32 bands, 468 irreducible k-points): 30 s on 4 vCPUs (AMD EPYC).", "Together these used 3.1 vCPU-hours."]}}